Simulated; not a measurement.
{"formula": "VPt9Al2", "space_group": "P4/mmm", "property": "magnetic moments under pressure", "method": {"name": "r²SCAN, from cells of slightly less and more volume with the shape and atoms relaxed, at 0 K", "program": "dft", "known_error": "In our tests of r²SCAN on three strongly magnetic metals, the net moment's fall with pressure was within 12% of the measured one in two of them, but three times too small in YFe₂, and in 29 crystals whose d ln m/d ln V was 1 or more, another meta-GGA found no magnetic order in half, and typically differed by a factor of two in the rest."}, "notes": ["The values leave out spin–orbit coupling.", "The remaining notes are on the crystal's structure and ground state.", "A non-collinear magnetic order, of which none was calculated, may be lower.", "r²SCAN can give a metal moments that are too large, or that the real one lacks, and can choose the wrong order."], "caution": "The crystal's structure or ground state is in some doubt; see the notes after the results.", "values": {"log_moment_slope_with_log_volume": 1.96, "hydrostatic_bulk_modulus_GPa": 251}, "structure": {"cell": {"a": 3.89, "c": 11.676}, "sites": [["V", "1a", 0, 0, 0], ["Pt", "1c", 0.5, 0.5, 0], ["Pt", "2e", 0, 0.5, 0.5], ["Pt", "2h", 0.5, 0.5, 0.3328], ["Pt", "4i", 0, 0.5, 0.1649], ["Al", "2g", 0, 0, 0.3364]], "relaxed_in": "r²SCAN", "starting_structure": "a calculated one, made by putting other elements into a structure from the Materials Project or the Crystallography Open Database and relaxing it with the learned potential PET-OMat"}, "ground_state": {"method": "r²SCAN", "program": "dft", "energy_above_hull_meV_per_atom": 0, "magnetic_order": "ferromagnetic", "kind_of_order_is_decided_in_this_method": false}, "notes_on_the_results": {"notes": ["With 2% less and more volume (steps of 0.02 in ln V), and the shape and atoms relaxed, in the same magnetic order, the pressure changes by +5.27 and −4.75 GPa, which is a bulk modulus of 251 GPa. Each 1% of volume changes a by 0.33% and c by 0.33%.", "The integral of the spin density's size, which is 0.16 μB per atom, changes by −3.79% when squeezed and by +4.04% when stretched, so d ln m/d ln V is 1.96. The net moment changes by −0.002 and 0.000 μB per formula unit.", "The remaining notes are on the crystal's structure and ground state.", "The magnetic order is undecided, since the lowest states are too close to rank with confidence."]}, "run_times": {"this_property": ["r²SCAN relaxation in a fixed cell, 5 runs (12 atoms, 486 k-points, spin-polarised): from 19 s (2 steps) to 49 s (4 steps) on 16 vCPUs (Intel Xeon), summing to 2.6 min."]}}